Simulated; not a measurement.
{"material": "amorphous Hf₆₀Nb₂₆Zr₈Ge₆ oxide", "family": "optical oxide films and glasses", "design": {"base": "Hf", "second": "Zr", "second_percent": 8, "third": "Ge", "third_percent": 6, "fourth": "Nb", "fourth_percent": 26}, "nominal_atomic_percent": {"Ge": 1.92, "Hf": 19.17, "Nb": 8.31, "O": 68.05, "Zr": 2.56}, "method": "One cell of this glass, which learned potentials quenched from the melt and DFT then relaxed. One cell's values scatter about the glass's. Springs kept the hot anions from pairing. So fast a quench leaves more disorder than a real glass has, and the composition may really crystallise or unmix. VASP then calculated the cells in r²SCAN+rVV10 at one k-point, without spin. A cell counts as relaxed if no force is over 0.15 eV/Å. A learned potential proposes how the ions follow a strain or a field, and directions in which it slides are pinned. That can leave one cell's modulus a fifth too high. The moduli are Voigt's averages, an upper bound. Neighbours are counted within 1.32 times the cation's usual distance to its three nearest anions, and their means are over the cations. The mean bond length averages each kind of bond's median. The formation energy is from the elements' crystals and molecules, whose runs had their own cutoff and k-meshes, with no correction. The electrons' responses are plain r²SCAN's. The spectrum is of independent electrons on a finer mesh, with the empty bands raised by HSE06's shift. Tauc's line is fitted where α is 30,000 to 200,000 per cm, and no gap is given where it ends well below the cells' lowest transitions. The index is at 633 nm, from ε∞ in a finite field, with that spectrum's dispersion.", "check_against_measurements": {"summary": "Against measurements on dense films and bulk glasses of oxides and oxynitrides, this method's mean error, and its root-mean-square error in a change, were: density 1% low and 5% (45 cases); Young's modulus 18% low and 21% (29 cases); index 1% high and 3% (34 cases); dielectric constant κ 3% low and 37% (76 cases); Tauc gap 13% low and 23% (31 cases, and 1 with no value). Over amorphous materials of all sorts, they were 1% high and 2% for 50 bond lengths, and 1% high and 13% for 53 coordination numbers. No formation energy or thermal conductivity was compared.", "properties": {"density": {"bar": "met", "least_change_taken_as_resolved": "12%"}, "Young's modulus": {"bar": "missed, with an error in a change of 21% (23% among films), against a bar of 11% and 64% for predicting no change", "least_change_taken_as_resolved": "26%"}, "refractive index": {"bar": "missed, with an error in a change of 4.1% among films, against a bar of 3.5% and 19% for predicting no change", "least_change_taken_as_resolved": "7%"}, "dielectric constant κ": {"bar": "missed, with an error in a change of 37% (45% among films), against a bar of 15% and 90% for predicting no change", "least_change_taken_as_resolved": "57%"}, "Tauc gap": {"bar": "missed, with an error in a change of 23%, against a bar of 9% and 39% for predicting no change", "least_change_taken_as_resolved": "26%"}, "mean bond length": {"bar": "missed, with an error in a change of 2.7% among films, against a bar of 2% and 22% for predicting no change", "least_change_taken_as_resolved": "4%"}, "mean coordination number": {"bar": "missed, with an error in a change of 13% (15% among films), against a bar of 10% and 69% for predicting no change", "least_change_taken_as_resolved": "17%"}}}, "atoms_in_the_cell": {"Ge": 2, "Hf": 19, "Nb": 8, "O": 66, "Zr": 2}, "density_g_per_cm3": 7.3, "youngs_modulus_gpa": 109.41, "mean_coordination": 6.129, "mean_bond_length_angstrom": 2.055, "formation_energy_ev_per_atom": -3.341, "static_dielectric_constant": 16.914, "refractive_index": 2.097, "tauc_gap_ev": 4.575, "bulk_modulus_gpa": 86.988, "shear_modulus_gpa": 42.395, "electronic_dielectric_constant": 4.24, "hse06_gap_between_levels_at_gamma_ev": 4.27, "failures": [], "structure_from_the_learned_potential": {"cubic_cell_side_angstrom": 10.906, "positions_angstrom": {"Ge": [[6.252, 3.607, 6.414], [7.702, 0.078, 2.882]], "Hf": [[4.538, 4.876, 1.489], [7.428, 6.524, 4.363], [2.115, 8.88, 5.258], [8.325, 2.361, 8.552], [1.333, 5.756, 4.133], [10.03, 8.834, 4.03], [9.215, 4.2, 5.639], [9.53, 5.425, 9.452], [5.224, 1.861, 9.817], [0.519, 0.498, 2.402], [8.822, 7.942, 7.021], [1.703, 2.695, 5.263], [1.433, 4.889, 0.6], [4.756, 0.718, 5.36], [6.965, 3.319, 3.404], [9.01, 2.89, 0.984], [7.142, 8.02, 0.61], [3.679, 10.081, 0.3], [9.382, 6.062, 1.898]], "Nb": [[9.668, 10.583, 10.135], [0.989, 7.817, 9.186], [4.284, 5.739, 4.612], [5.732, 9.722, 8.382], [6.333, 5.013, 9.6], [3.523, 1.824, 2.185], [0.092, 10.878, 7.152], [1.875, 2.644, 8.625]], "O": [[9.674, 4.018, 7.98], [0.504, 6.494, 10.405], [10.014, 7.918, 2.354], [2.829, 3.571, 1.345], [5.428, 8.703, 10.393], [5.787, 6.246, 0.207], [8.27, 9.533, 10.613], [4.202, 8.993, 1.89], [2.291, 0.345, 1.3], [2.812, 4.337, 4.686], [3.685, 2.571, 8.824], [1.582, 3.564, 7.118], [7.92, 2.783, 6.628], [7.456, 7.099, 2.389], [2.478, 8.7, 10.264], [2.323, 6.98, 8.328], [1.136, 0.937, 8.578], [1.894, 1.839, 3.366], [4.584, 8.414, 7.943], [10.563, 2.17, 1.904], [5.42, 3.681, 10.824], [3.152, 5.866, 0.108], [10.246, 7.058, 8.23], [4.589, 1.074, 0.688], [0.967, 9.932, 3.911], [7.684, 6.021, 8.787], [0.26, 1.277, 5.879], [4.96, 4.874, 6.135], [8.068, 3.803, 10.06], [3.94, 9.655, 4.943], [9.427, 0.575, 8.13], [0.517, 7.499, 4.823], [1.62, 9.617, 6.97], [8.525, 6.16, 6.253], [6.898, 9.651, 1.997], [5.717, 5.21, 3.276], [4.919, 5.699, 8.653], [0.586, 5.59, 2.315], [9.288, 1.565, 10.377], [10.12, 4.594, 0.47], [8.253, 8.293, 4.92], [6.889, 1.031, 9.205], [6.211, 3.414, 8.239], [1.122, 3.65, 9.975], [2.906, 6.966, 5.173], [7.408, 8.85, 8.046], [8.639, 6.771, 0.085], [9.197, 5.651, 3.872], [5.744, 2.474, 5.127], [7.167, 4.58, 5.125], [5.501, 7.43, 4.506], [6.599, 10.734, 4.251], [4.408, 10.847, 9.418], [5.661, 10.865, 6.942], [9.409, 10.675, 3.211], [7.901, 4.326, 1.915], [8.734, 2.899, 4.186], [3.3, 5.875, 2.847], [3.127, 1.53, 5.997], [4.343, 0.62, 3.329], [10.006, 9.452, 6.262], [0.268, 4.285, 5.001], [10.814, 9.501, 8.993], [10.73, 10.488, 0.705], [7.555, 1.645, 2.086], [4.994, 3.034, 2.475]], "Zr": [[4.054, 7.193, 9.638], [5.31, 9.197, 3.471]]}}, "structure_relaxed_by_dft": {"cubic_cell_side_angstrom": 10.787, "positions_angstrom": {"Ge": [[6.064, 3.442, 6.337], [7.483, 0.259, 2.896]], "Hf": [[4.352, 4.998, 1.577], [7.201, 6.611, 4.584], [1.87, 8.711, 5.22], [8.155, 2.115, 8.332], [1.329, 5.665, 3.955], [9.796, 8.81, 3.797], [9.065, 4.098, 5.6], [10.127, 5.099, 8.869], [5.402, 2.0, 9.784], [0.578, 0.508, 2.266], [9.064, 7.927, 6.952], [1.694, 2.692, 5.19], [1.371, 4.891, 0.491], [4.621, 0.674, 5.335], [6.848, 3.546, 3.336], [8.855, 2.756, 0.858], [6.864, 8.162, 0.899], [3.738, 10.087, 0.191], [9.19, 5.901, 1.737]], "Nb": [[9.537, 10.331, 9.982], [1.31, 7.777, 8.828], [4.168, 5.741, 4.818], [5.894, 9.702, 8.314], [6.79, 5.109, 10.186], [3.523, 1.875, 2.142], [0.185, 10.732, 7.129], [1.934, 2.615, 8.452]], "O": [[9.808, 3.548, 7.629], [0.551, 6.505, 10.12], [9.255, 7.859, 2.159], [2.66, 3.61, 1.392], [5.428, 8.767, 10.323], [5.547, 6.411, 0.592], [8.19, 9.357, 10.646], [4.12, 8.943, 1.823], [2.304, 0.473, 1.155], [2.806, 4.22, 4.499], [3.565, 2.649, 9.171], [1.799, 3.679, 7.003], [7.81, 2.661, 6.452], [6.621, 7.658, 2.861], [2.544, 8.682, 10.015], [2.623, 6.676, 8.288], [1.197, 0.843, 8.527], [1.872, 1.774, 3.352], [4.725, 8.333, 7.957], [10.461, 2.171, 1.78], [5.292, 3.906, 0.001], [3.082, 5.85, 0.1], [10.619, 6.741, 7.72], [4.65, 1.157, 0.718], [0.892, 9.794, 3.677], [8.204, 5.291, 8.891], [0.331, 1.205, 5.82], [4.725, 4.708, 6.257], [7.466, 3.12, 10.03], [3.673, 9.542, 4.89], [9.307, 0.421, 7.874], [0.385, 7.379, 4.378], [1.684, 9.202, 7.161], [8.583, 6.125, 6.214], [6.562, 9.974, 1.846], [5.564, 5.292, 3.397], [5.669, 5.812, 8.881], [0.428, 5.577, 2.158], [9.349, 1.492, 10.122], [9.885, 4.511, 0.223], [8.253, 8.298, 5.018], [6.93, 0.67, 9.153], [5.979, 2.885, 7.998], [0.995, 3.798, 9.6], [2.612, 6.809, 5.324], [7.553, 8.722, 7.951], [7.98, 6.582, 0.231], [8.597, 5.541, 3.608], [5.618, 2.429, 4.934], [6.992, 4.597, 5.267], [5.274, 7.336, 4.989], [6.495, 10.573, 4.293], [4.463, 0.105, 9.246], [5.711, 10.714, 6.798], [9.209, 10.657, 3.073], [7.64, 4.367, 1.548], [8.592, 2.953, 4.028], [3.146, 6.051, 2.933], [3.071, 1.544, 6.145], [4.285, 0.643, 3.303], [10.32, 9.282, 5.935], [0.217, 4.21, 4.868], [10.408, 9.123, 8.699], [10.699, 10.252, 0.591], [7.375, 1.811, 2.062], [4.911, 3.144, 2.463]], "Zr": [[4.287, 7.072, 9.573], [5.185, 9.074, 3.437]]}}, "run_times": ["melt and quench on the learned potential PET-MAD-S 1.6 (with VASP's single points, to correct its pressure), 6 runs (97 to 101 atoms): 7,097 to 10,020 s each on 4 vCPUs (AMD EPYC).", "r²SCAN+rVV10 relaxation in VASP, 6 runs (97 to 101 atoms): 613 to 4,834 s each on 16 vCPUs (AMD EPYC).", "r²SCAN response to a field in VASP, 4 runs (97 to 100 atoms): 2,394 to 2,616 s each on 16 vCPUs (AMD EPYC).", "r²SCAN+rVV10 force constants in VASP, 4 runs (97 to 100 atoms): 1,279 to 1,652 s each on 16 vCPUs (AMD EPYC, Intel Xeon).", "r²SCAN+rVV10 elastic constants in VASP, 6 runs (97 to 101 atoms): 1,692 to 5,293 s each on 16 vCPUs (AMD EPYC, Intel Xeon).", "HSE06 levels in VASP, 4 runs (97 to 100 atoms): 280 to 407 s each on 16 vCPUs (AMD EPYC).", "r²SCAN optical spectrum in VASP, 4 runs (97 to 100 atoms): 691 to 1,100 s each on 16 vCPUs (AMD EPYC)."]}